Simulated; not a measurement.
{"subject": "AlP with Si on 3.12% of the P sites (7.6×10²⁰ cm⁻³)", "series": ["Dopants on 3.12% of the P sites of AlP (7.6×10²⁰ cm⁻³)", "Si on P in AlP"], "host": {"name": "AlP", "space_group": "F-43m", "conventional_vectors_ang": {"a": [5.478, 0.0, 0.0], "b": [0.0, 5.478, 0.0], "c": [0.0, 0.0, 5.478]}, "about": "Its lattice was relaxed beforehand in our DFT code, with r²SCAN.", "conduction_edge_at": "X", "valence_edge_at": "Γ"}, "cell": {"about": "One neutral dopant in a periodic cell with the undoped lattice, so the dopants form an ordered array, all of them substitutional, with no pairs, clusters or compensating defects. It doesn't show whether so much can be dissolved, or how much of it would be active in a real sample. In particular, one neutral dopant can't form a negative DX centre by taking another's electron.", "formula": "Al32P31Si", "nearest_dopants_apart_ang": 11.0, "vectors_ang": [[10.957, 0.0, 0.0], [0.0, 10.957, 0.0], [0.0, 0.0, 10.957]]}, "structure": {"method": "r²SCAN in VASP 6.6.1 (our patched build), on a k-mesh of 3×3×3, through Γ, with our own optimiser. PBEsol first relaxed 6 starts with no symmetry in a cell of 64 atoms: the dopant on its site, with its neighbours moved out or in, with a bond broken in either of two ways, and shaken. r²SCAN then relaxed the lowest few there, each with the symmetry that it nearly had, and the best once more with no symmetry and a bond stretched. A form with less symmetry is taken only if it's lower by about 0.03 eV. In r²SCAN, a dopant whose valence differs from the replaced atom's began with a moment, and unless one is given lost it, or was lower without it. A hybrid's own relaxation, which wasn't run, might trap a carrier that this leaves free.", "site": "P site, beside 4 Al", "point_group": "-43m", "keeps_the_site's_symmetry": true, "dopant's_move_ang": 0.0, "bonds_ang": ["Al 2.423", "Al 2.423", "Al 2.423", "Al 2.423"], "moment_bohr_magnetons": 0.86, "the_replaced_atom's_bonds_ang": ["Al 2.372", "Al 2.372", "Al 2.372", "Al 2.372"], "atoms_near_the_dopant_ang": ["Si 0.000 0.000 0.000", "Al -1.399 -1.399 -1.399", "Al -1.399 1.399 1.399", "Al 1.399 -1.399 1.399", "Al 1.399 1.399 -1.399", "P 0.002 2.756 2.756", "P -0.002 2.756 -2.755", "P -0.002 -2.755 2.756", "P 0.002 -2.755 -2.755", "P 2.756 0.002 2.756", "P 2.756 -0.002 -2.755", "P 2.756 2.756 0.001", "P 2.756 -2.755 -0.002", "P -2.755 -0.002 2.756", "P -2.755 0.002 -2.755", "P -2.755 2.756 -0.002", "P -2.755 -2.755 0.001"], "other_forms": [{"energy_over_it_eV": -0.02, "site": "P site, beside 4 Al", "point_group": "3m", "keeps_the_site's_symmetry": false, "dopant's_move_ang": 0.09, "bonds_ang": ["Al 2.408", "Al 2.408", "Al 2.408", "Al 2.553"], "moment_bohr_magnetons": 1.0}], "notes": ["Another site or form lies close, and the other methods might prefer it."]}, "lattice_strain": {"method": "r²SCAN in VASP 6.6.1 (our patched build): the doped cell's stress, less the undoped cell's and corrected for the plane waves' cutoff and the forces left on its atoms, over the host's stiffness. This is the strain that would free the cell, to first order, averaged over the dopant's orientations. It includes the free carriers' own effect. The bands below are at the undoped lattice, and the gap's further change is the undoped host's under this strain, in r²SCAN.", "known_error": "Against measured lattices, for 17 dopants in Si, Ge, diamond, GaAs, GaSb and two oxides, the median error in the strain over the dopants' density was 0.25 Å³, or 9%, with every sign right, which passed our check. In those oxides, Nb's in SrTiO₃ was 1% too large, and Sn's in In₂O₃ 37% too small. It has no layered host.", "mean_linear_strain_percent": 0.154, "linear_strain_over_the_dopants'_density_ang3": 2.02, "gap's_further_change_eV": 0.008}, "bands": {"method": "Each method is a self-consistent run in VASP 6.6.1 (our patched build) on the structure above, with a Gaussian smearing of 0.08 eV and no spin–orbit coupling. Our own script unfolds its orbitals by projecting them on the host's Bloch states. A doped cell's band edge is where most of the weight of the host's edge state has gone, so the dopant's own states may lie in the gap beyond it. Where the dopant splits degenerate states, an edge or valley is the mean of those that fold onto one k-point of the cell. Changes are from the same cell with no dopant, and an edge's own shift is against the mean potential at the cores of the host's atoms beyond the dopant's neighbours. A share on an atom is that of the weight within all the atoms' spheres. Carriers count as free where over half of their orbital (or 35%, if that gives a whole number of them) lies on the host's few states nearest the edge, or nearly all on its nearest dozen, and the edge itself holds some. Two filled orbitals that share one such state evenly count as one. The plane waves reach 330 eV, with the PAW files Al_GW, P_GW and Si_GW. Levels are from the doped cell's valence edge, and their ranges are over the k-points that were run. The dopant's own are the states with over a quarter of their weight on it, within the energies that were looked at. For these levels, an edge that isn't well defined is taken as the undoped cell's, aligned by the potential at the cores, or, in a cell with no free carriers or partly filled band, as its lowest empty level, if that is higher.", "known_error": "Which of a dopant's carriers are bound, and its own levels, weren't checked against measurements, and one dopant in a cell can't be a mixture of charge states. Mo on 6.25% of In₂O₃'s In sites has no free electrons here in HSE06, though measured Mo-doped films have 2 to 5×10²⁰ cm⁻³. In our tests on F in ZnO and Al in Si, a cutoff of 620 eV with finer grids moved the meta-GGAs' change of gap, Fermi level and mass by at most 1%. For Al in 54 atoms of Si, a finer k-mesh moved HSE06's by 3%, 1% and under 1%. The array's shape matters. For 147 dopants in two shapes of cell, scaled to one concentration, r²SCAN's change of gap differed by a median of 0.012 eV (28% of it), and for one in ten by over 0.04 eV, or more than its own size.", "HSE06, a screened hybrid": {"k_mesh": "2×2×2, shifted off Γ", "spin": "It was started with a moment, and the array's moments are all parallel. An edge's level is the two spins' mean.", "outcome": "The dopant mixes so strongly with the host's valence band that its holes are neither clearly free nor clearly bound, so they are given no number, Fermi level or mass.", "moment_bohr_magnetons": {"in_the_dopant's_sphere": 0.14, "in_its_neighbours'": 0.07}, "undoped_gap_eV": 2.285, "conduction_edge": {"shift_eV": 0.027, "weight_kept_percent": 100, "on_the_dopant_percent": 1.0, "minority_spin_over_majority_eV": 0.006}, "valence_edge": {"note": "It isn't well defined, since the dopant spreads its weight over levels that lie well apart.", "split_in_the_minority_spin_between": [{"shift_eV": -0.243, "weight_percent": 48}, {"shift_eV": 0.461, "weight_percent": 51}]}, "impurity_bands_in_the_gap": [{"spin": "majority", "mean_eV": 0.08, "range_eV": [-0.13, 0.19], "filled_percent": 100, "on_the_dopant_percent": 16, "on_its_neighbours_percent": 11, "can_hold_electrons": 2}, {"spin": "minority", "mean_eV": 0.38, "range_eV": [0.2, 0.46], "filled_percent": 50, "on_the_dopant_percent": 22, "on_its_neighbours_percent": 16, "can_hold_electrons": 2}], "dopant's_own_levels": [{"shell": "p", "lies": "in the gap", "spin": "minority", "mean_eV": 0.0, "range_eV": [0.0, 0.0], "filled_percent": 100, "on_the_dopant_percent": 28}], "energies_looked_at_eV": [-0.8, 4.6]}, "r²SCAN, a meta-GGA": {"k_mesh": "6×6×6, shifted off Γ", "spin": "It was started with a moment, and the array's moments are all parallel. An edge's level is the two spins' mean.", "outcome": "The dopant mixes so strongly with the host's valence band that its holes are neither clearly free nor clearly bound, so they are given no number, Fermi level or mass.", "moment_bohr_magnetons": {"cell": 0.93, "in_the_dopant's_sphere": 0.12, "in_its_neighbours'": 0.06}, "undoped_gap_eV": 1.933, "conduction_edge": {"shift_eV": 0.032, "weight_kept_percent": 100, "on_the_dopant_percent": 1.0, "minority_spin_over_majority_eV": 0.009}, "valence_edge": {"note": "It isn't well defined, since the dopant spreads its weight over levels that lie well apart.", "split_in_the_minority_spin_between": [{"shift_eV": -0.246, "weight_percent": 43}, {"shift_eV": 0.358, "weight_percent": 55}]}, "impurity_bands_in_the_gap": [{"spin": "majority", "mean_eV": 0.1, "range_eV": [-0.01, 0.21], "filled_percent": 97, "on_the_dopant_percent": 17, "on_its_neighbours_percent": 12, "can_hold_electrons": 1}, {"spin": "minority", "mean_eV": 0.24, "range_eV": [0.1, 0.36], "filled_percent": 53, "on_the_dopant_percent": 22, "on_its_neighbours_percent": 16, "can_hold_electrons": 2}], "energies_looked_at_eV": [-0.9, 3.9]}, "TASK, a meta-GGA made for band gaps": {"k_mesh": "6×6×6, shifted off Γ", "spin": "It was started with a moment, and the array's moments are all parallel. An edge's level is the two spins' mean.", "outcome": "The dopant mixes so strongly with the host's valence band that its holes are neither clearly free nor clearly bound, so they are given no number, Fermi level or mass.", "moment_bohr_magnetons": {"cell": 0.99, "in_the_dopant's_sphere": 0.15, "in_its_neighbours'": 0.07}, "undoped_gap_eV": 2.491, "conduction_edge": {"shift_eV": 0.027, "weight_kept_percent": 100, "on_the_dopant_percent": 1.1, "minority_spin_over_majority_eV": 0.007}, "valence_edge": {"note": "It isn't well defined, since the dopant spreads its weight over levels that lie well apart.", "split_in_the_minority_spin_between": [{"shift_eV": -0.244, "weight_percent": 47}, {"shift_eV": 0.415, "weight_percent": 52}]}, "impurity_bands_in_the_gap": [{"spin": "majority", "mean_eV": 0.12, "range_eV": [0.0, 0.22], "filled_percent": 100, "on_the_dopant_percent": 17, "on_its_neighbours_percent": 11, "can_hold_electrons": 1}, {"spin": "minority", "mean_eV": 0.23, "range_eV": [-0.04, 0.41], "filled_percent": 67, "on_the_dopant_percent": 25, "on_its_neighbours_percent": 17, "can_hold_electrons": 3}], "dopant's_own_levels": [{"shell": "p", "lies": "in the gap", "spin": "minority", "mean_eV": 0.14, "range_eV": [0.0, 0.34], "filled_percent": 91, "on_the_dopant_percent": 27}], "energies_looked_at_eV": [-0.7, 4.8]}, "LAK, a meta-GGA made for gaps and bonding": {"k_mesh": "6×6×6, shifted off Γ", "spin": "It was started with a moment, and the array's moments are all parallel. An edge's level is the two spins' mean.", "outcome": "The dopant mixes so strongly with the host's valence band that its holes are neither clearly free nor clearly bound, so they are given no number, Fermi level or mass.", "moment_bohr_magnetons": {"cell": 0.98, "in_the_dopant's_sphere": 0.14, "in_its_neighbours'": 0.07}, "undoped_gap_eV": 2.399, "conduction_edge": {"shift_eV": 0.03, "weight_kept_percent": 100, "on_the_dopant_percent": 1.0, "minority_spin_over_majority_eV": 0.007}, "valence_edge": {"note": "It isn't well defined, since the dopant spreads its weight over levels that lie well apart.", "split_in_the_minority_spin_between": [{"shift_eV": -0.235, "weight_percent": 47}, {"shift_eV": 0.39, "weight_percent": 52}]}, "impurity_bands_in_the_gap": [{"spin": "majority", "mean_eV": 0.11, "range_eV": [0.0, 0.21], "filled_percent": 99, "on_the_dopant_percent": 17, "on_its_neighbours_percent": 12, "can_hold_electrons": 1}, {"spin": "minority", "mean_eV": 0.21, "range_eV": [-0.05, 0.39], "filled_percent": 67, "on_the_dopant_percent": 24, "on_its_neighbours_percent": 18, "can_hold_electrons": 3}], "dopant's_own_levels": [{"shell": "p", "lies": "in the gap", "spin": "minority", "mean_eV": 0.1, "range_eV": [-0.01, 0.22], "filled_percent": 98, "on_the_dopant_percent": 26}], "energies_looked_at_eV": [-0.9, 4.2]}}, "run_times": ["PBEsol relaxation of a doped cell in VASP, 6 runs (64 atoms): 110 to 340 s each on 8 vCPUs (AMD EPYC, Intel Xeon).", "r²SCAN relaxation of a doped cell in VASP, 2 runs (64 atoms): 269 to 345 s each on 16 vCPUs (AMD EPYC, Intel Xeon).", "r²SCAN relaxation of a doped cell in VASP, 2 runs (64 atoms): 725 to 1,716 s each on 32 vCPUs (AMD EPYC).", "r²SCAN stress of the doped cell in VASP (64 atoms): 1,130 s on 16 vCPUs (Intel Xeon).", "r²SCAN stress of the undoped cell in VASP (64 atoms): 581 s on 16 vCPUs (Intel Xeon).", "r²SCAN bands of the doped cell in VASP (64 atoms): 366 s on 32 vCPUs (Intel Xeon).", "r²SCAN bands of the undoped cell in VASP (64 atoms): 629 s on 16 vCPUs (Intel Xeon).", "r²SCAN bands of the undoped cell with carriers in a uniform background in VASP (64 atoms): 701 s on 16 vCPUs (AMD EPYC).", "TASK bands of the doped cell in VASP (64 atoms): 449 s on 32 vCPUs (AMD EPYC).", "TASK bands of the undoped cell in VASP (64 atoms): 404 s on 16 vCPUs (AMD EPYC).", "TASK bands of the undoped cell with carriers in a uniform background in VASP (64 atoms): 674 s on 16 vCPUs (Intel Xeon).", "LAK bands of the doped cell in VASP (64 atoms): 473 s on 32 vCPUs (AMD EPYC).", "LAK bands of the undoped cell in VASP (64 atoms): 442 s on 16 vCPUs (Intel Xeon).", "LAK bands of the undoped cell with carriers in a uniform background in VASP (64 atoms): 518 s on 16 vCPUs (AMD EPYC).", "HSE06 bands of the doped cell in VASP (64 atoms): 2,280 s on 32 vCPUs (Intel Xeon).", "HSE06 bands of the undoped cell in VASP (64 atoms): 795 s on 32 vCPUs (Intel Xeon).", "HSE06 bands of the undoped cell with carriers in a uniform background in VASP (64 atoms): 1,124 s on 32 vCPUs (AMD EPYC)."]}